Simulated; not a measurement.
{"formula": "PbVO2(SeO3)F", "space_group": "Pbca", "property": "relaxed structure and ground state", "method": {"name": "optB86b-vdW", "program": "VASP 6.6.1", "in_general": "The crystal is relaxed with density functional theory in VASP, a plane-wave PAW code, using optB86b-vdW, a nonlocal van der Waals functional, with spin. DFT starts from a learned potential's guess (PET-MAD or PET-OMat) where that lies near the starting structure, and from the starting structure too where the guess goes far. A few collinear magnetic orders are tried wherever a moment survives, and the relaxation keeps the starting symmetry unless such an order lowers it. All this is at 0 K, for perfectly ordered crystals, without zero-point energy, spin–orbit coupling or a Hubbard U. VASP gives the energies, forces and stresses, and our own optimiser moves the atoms and the cell, with the stress corrected for the finite cutoff.", "caveats": ["Spin–orbit coupling, which is left out, may narrow this gap. In our tests on 186 insulators with lead, pooled over methods from PBE and r²SCAN to hybrids and G₀W₀, it took 0.3 eV off the gap in the median, and up to 1.4."]}, "structure": {"cell": {"a": 8.151, "b": 12.955, "c": 9.83}, "sites": [["Pb", "8c", 0.1439, 0.1768, 0.238], ["V", "8c", 0.0826, 0.5965, 0.9489], ["Se", "8c", 0.1705, 0.5893, 0.5537], ["O", "8c", 0.0452, 0.0175, 0.3732], ["O", "8c", 0.1299, 0.6077, 0.3865], ["O", "8c", 0.1376, 0.1532, 0.5681], ["O", "8c", 0.1794, 0.6663, 0.836], ["O", "8c", 0.2306, 0.0423, 0.0562], ["F", "8c", 0.0973, 0.7051, 0.0978]], "relaxed_in": "optB86b-vdW", "starting_structure": "a measured one from the Crystallography Open Database", "before_relaxation": {"space_group": "Pbca", "cell": {"a": 8.147, "b": 13.026, "c": 9.812}, "sites": [["Pb", "8c", 0.142, 0.1733, 0.2343], ["V", "8c", 0.0827, 0.5972, 0.9502], ["Se", "8c", 0.1724, 0.5891, 0.55], ["O", "8c", 0.0449, 0.0155, 0.3717], ["O", "8c", 0.1336, 0.6076, 0.3845], ["O", "8c", 0.1411, 0.152, 0.5681], ["O", "8c", 0.1766, 0.6664, 0.8364], ["O", "8c", 0.2279, 0.04, 0.054], ["F", "8c", 0.0977, 0.7014, 0.0997]]}}, "values": {"volume_Å3_per_atom": 14.42, "density_g_per_cm3": 5.58, "formation_energy_eV_per_atom": -1.827, "band_gap_eV": 2.66, "least_direct_gap_eV": 2.66, "magnetic_order": "none"}, "measured": ["Measured at an unlisted temperature: a = 8.147 Å, b = 13.026 Å and c = 9.812 Å (Cao et al., Inorganic Chemistry, 2014; COD 4340647). The relaxed volume is 0.3% smaller. In the measured cell, the relaxed fractional coordinates put every atom within 0.06 Å of its measured place."], "notes_on_the_results": {"notes": ["Relaxed PbVO₂(SeO₃)F: space group Pbca, 72 atoms in the primitive cell, 14.42 Å³ per atom, 5.58 g/cm³", "Neighbours: Pb has 6 O at 2.52 to 2.77 Å and 2 F at 2.55 and 2.57 Å [1 more O at 3.26 Å]. V has 5 O (2 at 1.63 to 1.68, 2 at 1.95 to 1.98 and 1 at 2.28 Å, the nearest two 106° apart) and 1 F at 2.03 Å [VO₅F octahedron, uneven bonds, angles 77 to 106°]. Se has 3 O (1 at 1.69, 1 at 1.77 and 1 at 1.78 Å) [SeO₃ trigonal pyramid]. O1 has 2 V at 1.68 and 2.28 Å (98° apart) and 1 Pb at 2.58 Å. O2 has 1 Se at 1.69 Å and 2 Pb at 2.52 and 2.70 Å. O3 and O5 have 1 Se at 1.77 to 1.78 Å, 1 V at 1.95 to 1.98 Å (Se–O–V 123 to 129°) and 1 Pb at 2.59 to 2.77 Å. O4 has 1 V at 1.63 Å and 1 Pb at 2.67 Å (V–O–Pb 158°). F has 1 V at 2.03 Å and 2 Pb at 2.55 and 2.57 Å. The shortest V–V distance is 3.01 Å and Pb–V 3.74 Å.", "Formation energy: −1.827 eV per atom, from fcc Pb (space group Fm-3m), bcc V (space group Im-3m), trigonal Se (space group P3_121), O₂ molecules and F₂ molecules.", "Magnetism: no moments survive from a start with parallel spins.", "Band gap (optB86b-vdW): 2.66 eV, direct, at Γ. The conduction bands are as low at a point near k = (0, 0, 0.39), to within 0.01 eV. Spin–orbit coupling, which is left out, may narrow this gap. In our tests on 186 insulators with lead, pooled over methods from PBE and r²SCAN to hybrids and G₀W₀, it took 0.3 eV off the gap in the median, and up to 1.4. Here k is in the reciprocal axes of the conventional cell."]}, "run_times": {"this_calculation": ["The learned potential PET-OMat, first guess at the structure, which DFT may not use (72 atoms): 13 s on 4 vCPUs (Intel Xeon).", "VASP, optB86b-vdW single point (72 atoms, 8 k-points, spin-polarised, light settings): 22 min on 32 vCPUs (Intel Xeon).", "The learned potential PET-OMat, finite-difference Hessian to precondition DFT's relaxation, 2 runs (72 atoms): 15 to 19 s each on 4 vCPUs.", "VASP, optB86b-vdW relaxation, 2 runs (72 atoms): 64 min (8 k-points, 6 steps) and 1.8 h (24 k-points, 4 steps) on 32 vCPUs (Intel Xeon).", "VASP, optB86b-vdW single point with band energies (72 atoms, 12 k-points, bands at 63 k-points): 95 min on 32 vCPUs (AMD EPYC).", "Together these used 153 vCPU-hours."]}}